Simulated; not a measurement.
{"formula": "BaNbF6", "space_group": "R-3m", "property": "Bader charges", "method": {"name": "r²SCAN, with Bader's analysis of the density", "program": "our DFT code", "known_error": "In our tests on over 100 crystals, our DFT code's and VASP's mean charges of an element differed by 0.01 e in the median, and by about 0.3 e at most, in perchlorates, where our DFT code's match a calculation with all the electrons."}, "notes": ["A Bader charge is not an oxidation state: in a salt it's usually smaller, and in an alloy it also counts how the atoms share the space.", "Our own script averages the atoms' charges, and gives any maximum of the density on a bond between two like atoms of a non-metal or metalloid to those atoms.", "The remaining notes are on the crystal's structure and ground state.", "r²SCAN can choose the wrong magnetic order, or give one to a crystal that really has none."], "caution": "The crystal's structure or ground state is in some doubt; see the notes after the results.", "structure": {"cell": {"a": 6.6, "c": 15.226}, "sites": [["Ba", "3a", 0, 0, 0], ["Nb", "3b", 0, 0, 0.5], ["F", "18h", 0.1464, 0.8536, 0.57]], "relaxed_in": "r²SCAN", "starting_structure": "a calculated one from the Alexandria database"}, "values": {"mean_charges_e": {"Ba": 1.79, "Nb": 2.75, "F": -0.76}, "mean_basin_volumes_Å3": {"Ba": 26.7, "Nb": 10.6, "F": 17.6}}, "ground_state": {"method": "r²SCAN", "program": "our DFT code", "energy_above_hull_meV_per_atom": 94, "magnetic_order": "ferromagnetic", "kind_of_order_is_decided_in_this_method": false}, "notes_on_the_results": {"notes": ["The basins leave out 25% of the cell, where the density is under 0.001 electrons per bohr³.", "The remaining notes are on the crystal's structure and ground state.", "The crystal's relaxation began in space group Fm-3m with 8 atoms in the primitive cell, and didn't keep that symmetry.", "Another structure of this formula, one from OQMD in space group C2/m, lies 54 meV per atom below the crystal.", "The magnetic order is undecided, since the lowest states are too close to rank with confidence.", "The gap depends on the order: in r²SCAN and on the same k-points, another state, with opposed spins and no net moment, has a gap that is 0.06 eV wider.", "Without a U, the gap in r²SCAN of a compound with moments on an open d shell can be several times too narrow."]}, "run_times": {"this_property": ["Our DFT code, r²SCAN single point with Bader charges (8 atoms, 6×6×6 k-mesh, spin-polarised): 20 s on 4 vCPUs (AMD EPYC)."]}}